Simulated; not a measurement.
{"formula": "HfP2Se6", "space_group": "R3", "property": "phonon spectrum", "method": {"name": "harmonic phonons by finite displacements in r²SCAN+rVV10", "program": "The DFT code for the forces and phonopy 4.13 for the dynamical matrices, with our own scripts for the force constants, their interpolation and the sums", "known_error": "In our tests of r²SCAN on insulators without moments, the highest optical frequency at Γ, without any longitudinal shift, was typically 1.3% from the measured one (91 crystals) and the entropy at 298 K 1.2% (62), with nine in ten within about 6 and 4%, but one soft polar mode was 30% too low. Those tests had phonopy's usual interpolation, and not this one, which hasn't been tested against measurement. It's least sure for the softest sound waves, which it can make too stiff or too soft, and so for the displacements, above all in layers, chains or molecules."}, "notes": ["The force constants are from frozen waves at 4 distinct wavevectors, on a superlattice that is at least 12 Å across. One further wave was calculated apart, and the interpolation doesn't use it.", "The LO–TO splitting is from Born charges and ε∞ found by perturbation theory with r²SCAN.", "The sums over the modes are given whether or not the crystal survives to each temperature, and leave out anharmonicity and thermal expansion.", "An instability between the calculated wavevectors could be missed, as could a weak one to a uniform strain.", "The Debye temperature is that of a Debye spectrum with the same mean frequency, and can lie far from the usual one, which rests on the sound waves.", "Wavevectors q are in the reciprocal axes of the conventional cell.", "The values leave out spin–orbit coupling.", "The remaining notes are on the crystal's structure and ground state.", "The gap in r²SCAN+rVV10 is typically 20 to 30% too narrow, by our tests."], "caution": "Some of these results are doubtful; see the notes after them.", "structure": {"cell": {"a": 6.446, "c": 20.14}, "sites": [["Hf", "3a", 0, 0, 0], ["P", "3a", 0, 0, 0.2774], ["P", "3a", 0, 0, 0.3871], ["Se", "9b", 0.0059, 0.3609, 0.7517], ["Se", "9b", 0.0091, 0.6427, 0.5801]], "relaxed_in": "r²SCAN+rVV10", "starting_structure": "a calculated one from the Open Quantum Materials Database"}, "values": {"has_imaginary_modes": false, "highest_frequency_cm-1": 504, "optical_frequencies_at_gamma_cm-1": [63, 66, 66, 79, 94, 94, 118, 118, 125, 141, 141, 170, 170, 173, 183, 183, 220, 222, 309, 434, 434, 439, 439, 503], "frequencies_at_zone_boundary_cm-1": {"q = (0, 0, 3/2)": [21, 21, 38, 62, 66, 66, 78, 92, 92, 117, 117, 125, 143, 143, 170, 171, 171, 182, 182, 223, 224, 311, 435, 435, 439, 439, 504], "q = (0, 1/2, 1)": [34, 42, 61, 66, 77, 81, 87, 90, 92, 103, 108, 118, 142, 146, 166, 175, 180, 185, 192, 202, 217, 311, 441, 442, 446, 457, 502], "q = (1/2, 0, 1/2)": [34, 41, 59, 63, 76, 79, 89, 90, 92, 105, 110, 119, 143, 145, 167, 173, 181, 185, 194, 202, 217, 311, 438, 441, 449, 461, 502]}, "dispersion_cm-1": {"(ζ, 0, 0)": {"ζ = 0": [0, 0, 0, 63, 66, 66, 79, 94, 97, 119, 119, 125, 141, 143, 170, 170, 173, 183, 201, 220, 222, 309, 434, 438, 439, 457, 503], "ζ = 3/4*": [33, 36, 53, 62, 72, 73, 76, 88, 94, 113, 116, 121, 143, 144, 167, 172, 176, 184, 192, 213, 220, 310, 438, 440, 443, 452, 503], "ζ = 3/2": [34, 42, 61, 66, 77, 81, 87, 90, 92, 103, 108, 118, 142, 146, 166, 175, 180, 185, 192, 202, 217, 311, 441, 442, 446, 457, 502]}, "(ζ, ζ, 0)": {"ζ = 0": [0, 0, 0, 63, 66, 66, 79, 94, 97, 119, 119, 125, 141, 143, 170, 170, 173, 183, 201, 220, 222, 309, 434, 438, 439, 457, 503], "ζ = 1/3*": [43, 56, 59, 65, 73, 79, 83, 86, 94, 109, 111, 113, 143, 145, 165, 179, 183, 188, 189, 201, 214, 311, 443, 445, 449, 453, 502], "ζ = 1/2": [34, 42, 61, 66, 77, 81, 87, 90, 92, 103, 108, 118, 142, 146, 166, 175, 180, 185, 192, 202, 217, 311, 441, 442, 446, 457, 502]}, "(0, 0, ζ)": {"ζ = 0": [0, 0, 0, 64, 66, 66, 79, 94, 94, 119, 119, 127, 141, 141, 170, 170, 173, 183, 183, 222, 224, 312, 434, 434, 439, 439, 503], "ζ = 3/4*": [16, 16, 27, 63, 66, 67, 79, 93, 93, 117, 118, 126, 142, 142, 169, 171, 172, 182, 184, 223, 224, 311, 435, 435, 438, 439, 503], "ζ = 3/2": [21, 21, 38, 62, 66, 66, 78, 92, 92, 117, 117, 125, 143, 143, 170, 171, 171, 182, 182, 223, 224, 311, 435, 435, 439, 439, 504]}}, "density_of_states": {"bin_width_cm-1": 40, "percent_of_modes": [5, 19, 19, 9, 19, 7, 0, 4, 0, 0, 3, 11, 4]}, "mean_frequency_cm-1": 191, "mean_frequency_by_element_cm-1": {"Hf": 115, "P": 379, "Se": 140}, "debye_temperature_of_the_mean_frequency_K": 366, "widest_gap_cm-1": 122, "branch_groups": [{"branches": 9, "range_cm-1": [0, 97], "kinetic_energy_percent": {"Se": 80, "Hf": 17}}, {"branches": 3, "range_cm-1": [103, 127], "kinetic_energy_percent": {"Se": 71, "P": 15, "Hf": 14}}, {"branches": 2, "range_cm-1": [141, 146], "kinetic_energy_percent": {"Se": 86, "P": 12}}, {"branches": 7, "range_cm-1": [165, 224], "kinetic_energy_percent": {"Se": 84, "Hf": 14}}, {"branches": 1, "range_cm-1": [309, 312], "kinetic_energy_percent": {"P": 61, "Se": 37}}, {"branches": 4, "range_cm-1": [434, 461], "kinetic_energy_percent": {"P": 83, "Se": 17}}, {"branches": 1, "range_cm-1": [502, 504], "kinetic_energy_percent": {"P": 97}}], "zero_point_energy_meV_per_atom": 35.5, "vibrational_free_energy_meV_per_atom": {"50 K": 34, "100 K": 29, "200 K": 8, "298 K": -23, "600 K": -161, "1000 K": -403}, "vibrational_entropy_J_per_K_mol_atoms": {"50 K": 5.4, "100 K": 13.8, "200 K": 26.3, "298 K": 35.0, "600 K": 51.5, "1000 K": 64.1}, "isochoric_heat_capacity_J_per_K_mol_atoms": {"50 K": 8.7, "100 K": 15.3, "200 K": 20.6, "298 K": 22.6, "600 K": 24.3, "1000 K": 24.7}, "isochoric_specific_heat_at_298_K_J_per_g_K": 0.285, "mean_on_site_force_constant_N_per_m": {"Hf": 188, "P": 297, "Se": 126}, "rms_displacement_along_one_axis_at_298_K_Å": {"Hf": 0.106, "P": 0.102, "Se": 0.12}, "rms_displacement_along_one_axis_at_0_K_Å": {"Hf": 0.035, "P": 0.047, "Se": 0.047}, "rms_displacement_by_axis_at_298_K_Å": {"Hf": {"c": 0.124, "perpendicular to c": 0.096}, "P": {"c": 0.109, "perpendicular to c": 0.099}, "Se": {"c": 0.127, "perpendicular to c": 0.116}}}, "ground_state": {"method": "r²SCAN+rVV10", "program": "dft", "energy_above_hull_meV_per_atom": 0, "magnetic_order": "none"}, "notes_on_the_results": {"notes": ["For the interpolation, each force constant, apart from the dipoles' part, which is summed by Ewald's method, is shared among its pair's periodic images, with weights that fall as the seventh power of their distance, and the shares are then adjusted to meet Born and Huang's conditions of rotational invariance and zero stress. That leaves the modes at the superlattice's own wavevectors as they were calculated.", "Calculated apart, the lowest mode is 11 cm⁻¹ at q = (1/8, 0, 1/8), where the interpolation gives 12.", "The optical frequencies at Γ are without the shift of the longitudinal modes, which takes none above the highest.", "The zone's boundary is listed only where a wave doubles the cell. The softest mode there has 64% of its kinetic energy on Se and 27% on Hf, and moves the atoms mostly perpendicular to c.", "The displacements are rough, since they rest on long waves that slide layers, chains or molecules past one another.", "The dispersion's lines are in the reciprocal axes of the conventional cell, and run from Γ up to the wave that doubles the primitive cell. A point with * is interpolated, which is least sure for the lowest branches, and can make a real mode imaginary, or an imaginary one real. At ζ = 0 the longitudinal modes have their shift for that direction."]}, "run_times": {"this_property": ["r²SCAN+rVV10 single point, 2 runs (9 atoms): 18 s (128 k-points) and 50 s (160 k-points) on 4 vCPUs (AMD EPYC).", "r²SCAN+rVV10 single point, 108 runs: from 10 s (9 atoms, 128 k-points) to 2.7 min (72 atoms, 20 k-points) on 16 vCPUs (AMD EPYC), summing to 84 min.", "r²SCAN DFPT permittivity and Born charges with their ground state (9 atoms, 81 k-points, further k-points of its own for the field's response): 28 s on 16 vCPUs (AMD EPYC).", "phonopy, phonon spectrum and thermal properties from given force constants (9 atoms): 3 s on 4 vCPUs (AMD EPYC).", "phonopy, phonon spectrum and thermal properties from given force constants (9 atoms): 24 s on 1 vCPU (Intel Xeon).", "phonopy, phonon density of states from given force constants (9 atoms): 10 s on 1 vCPU (Intel Xeon).", "phonopy, phonon dispersion from given force constants (9 atoms): 1 s on 1 vCPU (Intel Xeon).", "Together these used 22 vCPU-hours."]}}